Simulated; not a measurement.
{"formula": "FeP3O11", "space_group": "C2/c", "property": "surface energy and band edges", "of": {"face": "(1 0 -1)", "termination": "O, with O at 1.08 Å beneath it as cut"}, "method": {"name": "r²SCAN+U (U = 2.5 eV on Fe) on a slab, with HSE06 for the band edges that are marked so", "program": "dft", "known_error": "Magnets with a gap are untested, and on ten faces of other crystals ionisation energies were on average 0.8 eV too low in r²SCAN and 0.4 eV off in HSE06, and up to 1.7 and 1.1 too low. No slab in those tests had a U."}, "notes": ["The slab was started in the crystal's magnetic order, and no other was tried at the face.", "The band edges are the crystal's own, and leave out the face's states in the gap.", "The moments are sizes, for each element's outermost atoms, however deep those lie. Each is within a sphere whose radius is about 0.4 of its atom's shortest bond, so a change in that bond at the face changes the value by that alone.", "The cut isn't flat, but goes round some atoms.", "The cut breaks 4.1 Fe–O (1.99 Å) bonds per nm², for the two new faces together.", "With a U, the d or f electrons at a face may have several states, and no other was sought.", "The slab is bare and stoichiometric. A learned potential (PET-OMat) chose its cut and starting positions, from which r²SCAN+U relaxed it, with its middle held. A reconstruction may have been missed.", "The remaining notes are on the crystal's structure and ground state.", "In our tests on oxides, the gap in r²SCAN with a U missed measured ones by 0.5 eV on average, and was about as often too wide as too narrow.", "r²SCAN+U can choose the wrong magnetic order, or give one to a crystal that really has none."], "values": {"surface_energy_J_per_m2": 0.41, "ionisation_energy_eV": 9.6, "electron_affinity_eV": 6.92, "ionisation_energy_hse06_eV": 10.69, "electron_affinity_hse06_eV": 6.65, "gap_at_face_eV": 1.96, "filled_surface_states_above_valence_top_eV": 0.71, "tensile_surface_stress_averaged_over_directions_N_per_m": 0.3, "outer_atoms_move_out_from_slab_middle_A": {"O": 0.29}, "moment_within_spheres_of_topmost_atoms_μB": {"Fe": 3.97}, "their_moment_within_spheres_in_the_crystal_μB": {"Fe": 4.1}}, "structure": {"cell": {"a": 12.138, "b": 7.691, "c": 9.077, "beta": 108.86}, "sites": [["Fe", "4c", 0.25, 0.25, 0], ["P", "4e", 0, 0.6806, 0.25], ["P", "8f", 0.1651, 0.4097, 0.2941], ["O", "4e", 0, 0.1815, 0.25], ["O", "8f", 0.0775, 0.4506, 0.686], ["O", "8f", 0.0781, 0.2224, 0.8858], ["O", "8f", 0.083, 0.29, 0.3632], ["O", "8f", 0.2179, 0.3085, 0.1955], ["O", "8f", 0.241, 0.5023, 0.9379]], "relaxed_in": "r²SCAN+U (U = 2.5 eV on Fe)", "starting_structure": "a calculated one from the Alexandria database", "slab": {"atoms": 150, "thickness_A": 20.7, "surface_cell": {"a": 7.69, "b": 12.59, "gamma": 90.0}}}, "ground_state": {"method": "r²SCAN+U", "program": "dft", "energy_above_hull_meV_per_atom": 129, "magnetic_order": "antiferromagnetic"}, "run_times": {"this_property": ["The learned potential PET-OMat, first guess at the structure, which DFT may not use (30 atoms): 16 s on 4 vCPUs (AMD EPYC).", "The learned potential PET-OMat, screening and relaxations of candidate slabs, 4 runs: from 3.3 min (at most 96 atoms, 1 face) to 9.2 min (at most 96 atoms, 12 faces) on 16 vCPUs, summing to 23 min.", "r²SCAN+U relaxation in a fixed cell, 6 runs (spin-polarised, cell with vacuum): from 44 s (60 atoms, 6 k-points, 8 steps) to 5.3 min (150 atoms, 4 k-points, 7 steps) on 16 vCPUs, summing to 17 min.", "r²SCAN+U single point, 12 runs (spin-polarised): from 13 s (30 atoms, 36 k-points) to 2.4 min (150 atoms, 6 k-points, cell with vacuum) on 16 vCPUs, summing to 10 min.", "r²SCAN+U single point with band energies, 4 runs (spin-polarised): from 9 s (30 atoms, 18 k-points, bands at 1 k-point) to 4.0 min (150 atoms, 6 k-points, bands at 14 k-points, cell with vacuum) on 16 vCPUs, summing to 9.9 min.", "HSE06 single point with band energies (30 atoms, 18 k-points, bands at 3 k-points, spin-polarised): 83 s on 16 vCPUs (AMD EPYC).", "HSE06 single point, 3 runs (spin-polarised, cell with vacuum): from 1.8 min (60 atoms, 4 k-points) to 2.8 min (90 atoms, 2 k-points) on 16 vCPUs (AMD EPYC), summing to 6.8 min.", "Together these used 18 vCPU-hours.", "These runs were for 3 cuts of its faces together."]}}